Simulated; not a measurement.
{"material": "Hf0.5Zr0.5O2 with Fe on 6.25% of the cation sites and compensating vacancies on 1.56% of the O sites, stress-free", "wanted": "its permittivity, stiffness and piezoelectric constants", "series": ["Hf0.5Zr0.5O2 with 2 X on cation sites and 1 anion vacancy, in a cell of 32 formula units, stress-free: the element X changes", "Fluorite oxides with 2 Fe on cation sites and 1 anion vacancy, in a cell of 32 formula units, stress-free: the host changes", "Hf0.5Zr0.5O2 with 2n Fe on cation sites and n anion vacancies, in a cell of 32 formula units, stress-free: the number n changes"], "method": "Plane-wave PAW DFT in our DFT code, at 0 K, in a neutral periodic cell of 32 formula units, Hf15Zr15Fe2O63, with a smooth cutoff centred at 570 eV (510 in HSE06). Structures were searched with the learned potential PET-MAD, and relaxed on the forces of r²SCAN+rVV10. The cations are in one fixed quasi-random arrangement. Vacancies and guest anions are on the lowest sites that a search of each stress-free phase found. The search for the tetragonal phase leans against forms in which Hf and Zr lose their eighth bond, so such a form can lie lower. The cell's edges are relaxed and its angles held, but for the monoclinic one. The moments of Fe start high and parallel, and there is no Hubbard U. Values in r²SCAN, PBEsol, LDA and HSE06 are each relaxed again in that functional, on its own lattice. Gaps are between the last filled and the first empty level on four k-points that include Γ, after a search for lower electronic states. Optical permittivities and Born charges are by perturbation theory, on k-points that our DFT code refines. The ions' harmonic response, the stiffness and the Berry phases are by finite differences on the k-point (¼, ¼, ¼), and in HSE06 on those four points.", "definitions": "Permittivities are relative and at fixed strain, stiffnesses are at fixed field, and piezoelectric constants are the proper ones. All are those of one domain, with no part from moving walls, hopping defects or a change of phase. Axes 1, 2 and 3 are x, y and z, which lie along or near each cell's a, b and c. In the polar phase a is the long axis, and c points along the polarisation as counted from the fluorite structure. The tetragonal phase has a cell like the fluorite's, and its fourfold axis is that of its largest shift, which is usually a. d33f is along c, with the plane across it clamped. A mean is a third of the trace. The effective polar frequency is that at which one vibration with all the Born charges' strength would give the ions' part of the permittivity. The shifts are means along axis 3, for a field or a strain along it, and linearity is tested only there. Coordinations are Hoppe's effective ones.", "known_errors": ["Mean errors of r²SCAN+rVV10 against measurements at room temperature, with marks that were set beforehand: monoclinic and polar fluorites' static permittivity, 17% on 4 values (mark 25%); bulk yttria-stabilised zirconia's static permittivity, 21% on 4 values (mark 20%) and 44% on 1 change with doping, which misses; doped tetragonal and cubic films' static permittivity, 41% on 6 values (mark 25%), which misses; yttria-stabilised zirconia's optical permittivity, 9% on 1 value (mark 10%).", "For HfO2 and its alloys alone, the sizes were off by these amounts: static permittivity −31 to +145% (8 values).", "For ZrO2 and its alloys alone, the sizes were off by these amounts: static permittivity −11 to +27% (6 values); optical permittivity +9% (1 value).", "Laboratories differ by up to about half on these permittivities. Stiffnesses, piezoelectric constants, strained films and uncompensated vacancies weren't checked against measurements.", "Against denser k-meshes, in one or two doped cells, the semilocal permittivities, stiffnesses and e33 moved by 0.2% at most, and the shears' e by under 2%, but the one k-point splits tetragonal HfO2's two equal principal values by up to 6%.", "In 16 polar cells VASP, along our DFT code's patterns of shifts, differed on average by 2.9% in the ions' part of ε33, 3.7% in e33 and 0.6% in C33.", "In 3 doped hafnias, the standard deviation between two or three quasi-random arrangements was 0 to 2% in the monoclinic phase's mean static permittivity, 1 to 5% in the polar one's, 18 to 39% in the tetragonal one's and 7 to 43% in e33.", "In 5 doped zirconias, the standard deviation between two or three quasi-random arrangements was 0 to 1% in the monoclinic phase's mean static permittivity, 1 to 10% in the polar one's, 2 to 7% in the tetragonal one's and 3 to 32% in e33."], "doubts": ["Some of these results are doubtful; see the notes after them."], "phases": {"polar orthorhombic (Pca2₁)": {"mean_static_permittivity": {"r²SCAN+rVV10": 24.1, "r²SCAN": 24.6, "PBEsol": 25.9, "LDA": 24.6, "HSE06": 23.3}, "static_permittivity_11_22_33": {"r²SCAN+rVV10": [20.2, 25.0, 27.0], "r²SCAN": [20.5, 26.0, 27.2], "PBEsol": [21.7, 27.3, 28.7], "LDA": [20.7, 25.7, 27.4], "HSE06": [19.6, 24.7, 25.7]}, "mean_optical_permittivity": {"r²SCAN+rVV10": 4.99, "r²SCAN": 4.95, "PBEsol": 5.5, "LDA": 5.53, "HSE06": 4.57}, "e33_C_per_m2": {"r²SCAN+rVV10": -1.75, "r²SCAN": -1.56, "PBEsol": -1.74, "LDA": -1.91, "HSE06": -1.47}, "e31_C_per_m2": {"r²SCAN+rVV10": -2.2, "r²SCAN": -2.35, "PBEsol": -2.24, "LDA": -1.9, "HSE06": -2.28}, "e32_C_per_m2": {"r²SCAN+rVV10": -1.96, "r²SCAN": -1.88, "PBEsol": -1.95, "LDA": -1.89, "HSE06": -1.72}, "e15_C_per_m2": {"r²SCAN+rVV10": -0.32, "r²SCAN": -0.34, "PBEsol": -0.31, "LDA": -0.27, "HSE06": -0.35}, "e24_C_per_m2": {"r²SCAN+rVV10": 0.63, "r²SCAN": 0.65, "PBEsol": 0.67, "LDA": 0.7, "HSE06": 0.58}, "d33_pm_per_V": {"r²SCAN+rVV10": -2.6, "r²SCAN": -2.0, "PBEsol": -2.6, "LDA": -3.3, "HSE06": -1.8}, "d31_pm_per_V": {"r²SCAN+rVV10": -5.0, "r²SCAN": -6.2, "PBEsol": -5.3, "LDA": -3.3, "HSE06": -6.2}, "d32_pm_per_V": {"r²SCAN+rVV10": -2.8, "r²SCAN": -2.6, "PBEsol": -2.9, "LDA": -2.7, "HSE06": -2.1}, "d15_pm_per_V": {"r²SCAN+rVV10": -4.3, "r²SCAN": -4.8, "PBEsol": -4.4, "LDA": -3.4, "HSE06": -5.0}, "d24_pm_per_V": {"r²SCAN+rVV10": 7.8, "r²SCAN": 8.1, "PBEsol": 8.9, "LDA": 9.0, "HSE06": 6.9}, "d33f_pm_per_V": {"r²SCAN+rVV10": -4.7, "r²SCAN": -4.15, "PBEsol": -4.88, "LDA": -5.14, "HSE06": -3.8}, "C11_C22_C33_GPa": {"r²SCAN+rVV10": [333, 377, 378], "r²SCAN": [310, 375, 379], "PBEsol": [319, 358, 360], "LDA": [360, 379, 375], "HSE06": [307, 386, 390]}, "C23_C13_C12_GPa": {"r²SCAN+rVV10": [119, 92, 124], "r²SCAN": [119, 85, 113], "PBEsol": [116, 92, 120], "LDA": [126, 110, 142], "HSE06": [122, 82, 113]}, "C44_C55_C66_GPa": {"r²SCAN+rVV10": [80, 76, 117], "r²SCAN": [79, 72, 111], "PBEsol": [74, 71, 110], "LDA": [78, 79, 120], "HSE06": [82, 70, 111]}, "Hill_bulk_and_shear_moduli_GPa": {"r²SCAN+rVV10": [194, 102], "r²SCAN": [187, 99], "PBEsol": [187, 95], "LDA": [207, 102], "HSE06": [189, 101]}, "gap_eV": {"r²SCAN+rVV10": 1.91, "r²SCAN": 1.9, "PBEsol": 0.91, "LDA": 0.68, "HSE06": 3.74}, "lattice_constants_A": {"r²SCAN+rVV10": [5.241, 5.031, 5.067], "r²SCAN": [5.261, 5.043, 5.082], "PBEsol": [5.235, 5.026, 5.06], "LDA": [5.185, 4.987, 5.017], "HSE06": [5.254, 5.038, 5.077]}, "what_explains_them_in_r²SCAN+rVV10": {"volume_per_cation_site_A3": 33.4, "density_g_per_cm3": 8.025, "by_element": {"Fe": {"coordination": 5.3, "bond_A": 2.038, "bader_charge_e": 1.86, "mean_born_charge_e": 3.69, "shift_against_O_pm_per_MV_per_cm": 1.66, "shift_against_O_pm_per_percent_of_strain": -3.09}, "Hf": {"coordination": 6.7, "bond_A": 2.127, "bader_charge_e": 2.73, "mean_born_charge_e": 5.24, "shift_against_O_pm_per_MV_per_cm": 0.82, "shift_against_O_pm_per_percent_of_strain": -1.07}, "Zr": {"coordination": 6.7, "bond_A": 2.141, "bader_charge_e": 2.69, "mean_born_charge_e": 5.33, "shift_against_O_pm_per_MV_per_cm": 0.9, "shift_against_O_pm_per_percent_of_strain": -1.13}, "O": {"coordination": 3.4, "bond_A": 2.128, "bader_charge_e": -1.35, "mean_born_charge_e": -2.63}}, "largest_shear_stress_that_the_held_shape_leaves_GPa": 0.9, "anions'_mean_polar_shift_A": 0.264, "moment_muB": 10.0, "vacancies'_and_guest_anions'_sites": [{"what": "anion vacancy", "bonded_sites": ["Fe", "Hf", "Zr"], "nearest_dopant_A": 2.0}], "effective_polar_frequency_per_cm": 299, "ions'_part_of_the_permittivity_33": {"linear": 22.0, "between fields of ±1 MV/cm": 22.0}, "with_the_ions_clamped": {"e33_C_per_m2": 0.61, "C33_GPa": 434}, "ions'_part_of_e33_C_per_m2": {"linear": -2.36, "between strains of ±0.5%": -2.36}}}, "tetragonal (P4₂/nmc)": {"mean_static_permittivity": {"r²SCAN+rVV10": 46.7, "r²SCAN": 63.0, "PBEsol": 50.3, "LDA": 48.8, "HSE06": 36.2}, "static_permittivity's_principal_values": {"r²SCAN+rVV10": [19.8, 51.9, 68.5], "r²SCAN": [19.9, 57.2, 112.0], "PBEsol": [21.2, 57.6, 72.2], "LDA": [21.3, 58.8, 66.2], "HSE06": [18.8, 36.9, 53.0]}, "mean_optical_permittivity": {"r²SCAN+rVV10": 4.98, "r²SCAN": 4.95, "PBEsol": 5.49, "LDA": 5.56, "HSE06": 4.56}, "gap_eV": {"r²SCAN+rVV10": 2.22, "r²SCAN": 2.23, "PBEsol": 1.2, "LDA": 0.92, "HSE06": 4.09}, "lattice_constants_A": {"r²SCAN+rVV10": [5.177, 5.071, 5.062], "r²SCAN": [5.203, 5.083, 5.075], "PBEsol": [5.165, 5.065, 5.058], "LDA": [5.096, 5.014, 5.015], "HSE06": [5.207, 5.085, 5.073]}, "share_of_Hf_and_Zr_with_eight_bonds_of_those_that_vacancies_allow": {"r²SCAN+rVV10": 0.8, "r²SCAN": 0.8, "PBEsol": 0.8, "LDA": 1.0, "HSE06": 0.65}, "no_value": {"r²SCAN+rVV10": "It's unstable against some strain, so nothing that rests on its stiffness is given."}, "what_explains_them_in_r²SCAN+rVV10": {"volume_per_cation_site_A3": 33.23, "density_g_per_cm3": 8.066, "by_element": {"Fe": {"coordination": 4.3, "bond_A": 1.947, "bader_charge_e": 1.84, "mean_born_charge_e": 3.45, "shift_against_O_pm_per_MV_per_cm": 3.19}, "Hf": {"coordination": 6.5, "bond_A": 2.128, "bader_charge_e": 2.73, "mean_born_charge_e": 5.29, "shift_against_O_pm_per_MV_per_cm": 5.92}, "Zr": {"coordination": 6.7, "bond_A": 2.149, "bader_charge_e": 2.7, "mean_born_charge_e": 5.38, "shift_against_O_pm_per_MV_per_cm": 2.97}, "O": {"coordination": 3.3, "bond_A": 2.127, "bader_charge_e": -1.35, "mean_born_charge_e": -2.65}}, "largest_shear_stress_that_the_held_shape_leaves_GPa": 1.1, "anions'_mean_tetragonal_shift_along_a_b_c_A": [0.28, 0.01, 0.04], "moment_muB": 10.0, "vacancies'_and_guest_anions'_sites": [{"what": "anion vacancy", "bonded_sites": ["Fe", "Hf", "Zr", "Zr"], "nearest_dopant_A": 2.1}], "effective_polar_frequency_per_cm": 202, "ions'_part_of_the_permittivity_33": {"linear": 52.6, "between fields of ±1 MV/cm": 102.3}}}, "monoclinic (P2₁/c)": {"mean_static_permittivity": {"r²SCAN+rVV10": 18.8, "r²SCAN": 19.2, "PBEsol": 20.0, "LDA": 19.1, "HSE06": 18.3}, "static_permittivity's_principal_values": {"r²SCAN+rVV10": [15.9, 19.7, 20.9], "r²SCAN": [16.3, 20.0, 21.2], "PBEsol": [16.9, 20.7, 22.3], "LDA": [16.0, 19.8, 21.4], "HSE06": [15.9, 19.0, 20.1]}, "mean_optical_permittivity": {"r²SCAN+rVV10": 4.81, "r²SCAN": 4.78, "PBEsol": 5.28, "LDA": 5.31, "HSE06": 4.42}, "Hill_bulk_and_shear_moduli_GPa": {"r²SCAN+rVV10": [183, 92]}, "gap_eV": {"r²SCAN+rVV10": 1.97, "r²SCAN": 1.96, "PBEsol": 0.96, "LDA": 0.69, "HSE06": 3.79}, "lattice_constants_A": {"r²SCAN+rVV10": [5.277, 5.111, 5.181], "r²SCAN": [5.309, 5.133, 5.18], "PBEsol": [5.283, 5.112, 5.171], "LDA": [5.228, 5.067, 5.136], "HSE06": [5.307, 5.136, 5.165]}, "what_explains_them_in_r²SCAN+rVV10": {"angles_deg": [90.0, 90.0, 99.2], "volume_per_cation_site_A3": 34.48, "density_g_per_cm3": 7.774, "by_element": {"Fe": {"coordination": 5.4, "bond_A": 2.037, "bader_charge_e": 1.86, "mean_born_charge_e": 3.64, "shift_against_O_pm_per_MV_per_cm": 0.76}, "Hf": {"coordination": 6.7, "bond_A": 2.125, "bader_charge_e": 2.72, "mean_born_charge_e": 5.17, "shift_against_O_pm_per_MV_per_cm": 0.52}, "Zr": {"coordination": 6.6, "bond_A": 2.133, "bader_charge_e": 2.68, "mean_born_charge_e": 5.26, "shift_against_O_pm_per_MV_per_cm": 0.55}, "O": {"coordination": 3.4, "bond_A": 2.125, "bader_charge_e": -1.34, "mean_born_charge_e": -2.6}}, "largest_shear_stress_that_the_held_shape_leaves_GPa": 0.4, "moment_muB": 10.0, "vacancies'_and_guest_anions'_sites": [{"what": "anion vacancy", "bonded_sites": ["Fe", "Hf", "Zr"], "nearest_dopant_A": 2.1}], "effective_polar_frequency_per_cm": 344, "ions'_part_of_the_permittivity_33": {"linear": 14.7, "between fields of ±1 MV/cm": 14.7}}}}, "changes": {"from": "Hf0.5Zr0.5O2, stress-free", "the polar phase's mean static permittivity": {"r²SCAN+rVV10": 1.2, "r²SCAN": 1.0, "PBEsol": 1.7, "LDA": 1.9, "HSE06": 0.6, "methods_agree_on_the_sign": "yes"}, "the polar phase's e33, in C/m²": {"r²SCAN+rVV10": -0.23, "r²SCAN": -0.19, "PBEsol": -0.3, "LDA": -0.3, "HSE06": -0.12, "methods_agree_on_the_sign": "yes"}, "the polar phase's d33 with its plane clamped, in pm/V": {"r²SCAN+rVV10": -0.82, "r²SCAN": -0.67, "PBEsol": -1.06, "LDA": -0.98, "HSE06": -0.48, "methods_agree_on_the_sign": "yes"}, "the tetragonal phase's mean static permittivity": {"r²SCAN+rVV10": -13.5, "r²SCAN": -14.3, "PBEsol": -13.1, "LDA": 2.6, "HSE06": -26.7, "methods_agree_on_the_sign": "no"}, "the monoclinic phase's mean static permittivity": {"r²SCAN+rVV10": 0.3, "r²SCAN": 0.4, "PBEsol": 0.6, "LDA": 0.6, "HSE06": 0.2, "methods_agree_on_the_sign": "too close to tell"}}, "r²SCAN+rVV10_structure_of_the_polar_phase": {"cell_A": [[10.482, 0.0, 0.0], [0.0, 10.062, 0.0], [0.0, 0.0, 10.135]], "fractional_positions": {"Fe": "0.9784 0.0044 0.9905; 0.7852 0.4700 0.7305", "Hf": "0.9825 0.9891 0.5039; 0.0177 0.7620 0.2496; 0.9862 0.4930 0.4962; 0.0175 0.2562 0.7506; 0.7342 0.7565 0.5007; 0.7352 0.2580 0.5004; 0.4975 0.7629 0.7403; 0.5152 0.7582 0.2500; 0.4867 0.4905 0.0032; 0.4866 0.4910 0.5036; 0.5184 0.2615 0.7532; 0.2669 0.9891 0.2490; 0.2311 0.7597 0.0028; 0.2298 0.7587 0.5007; 0.2332 0.2568 0.0015", "Zr": "0.0112 0.7589 0.7572; 0.9800 0.4910 0.9969; 0.0161 0.2543 0.2467; 0.7645 0.9881 0.7506; 0.7703 0.9940 0.2517; 0.7439 0.7658 0.0163; 0.7664 0.4917 0.2535; 0.7350 0.2597 0.0000; 0.4859 0.9913 0.9966; 0.4844 0.9950 0.4989; 0.5156 0.2592 0.2518; 0.2583 0.9936 0.7530; 0.2663 0.4906 0.7519; 0.2653 0.4915 0.2501; 0.2341 0.2573 0.4991", "O": "0.8601 0.8527 0.8749; 0.8799 0.8505 0.6252; 0.8678 0.8536 0.3766; 0.8876 0.8585 0.1268; 0.9054 0.5938 0.8206; 0.8171 0.5849 0.5647; 0.9358 0.5904 0.3195; 0.8159 0.5906 0.0738; 0.8690 0.3476 0.8684; 0.8893 0.3505 0.6194; 0.8666 0.3538 0.3735; 0.8841 0.3567 0.1222; 0.9342 0.0859 0.8140; 0.8143 0.0869 0.5699; 0.9355 0.0895 0.3261; 0.8193 0.0909 0.0706; 0.6151 0.8590 0.8730; 0.6283 0.8929 0.6258; 0.6161 0.8917 0.3760; 0.6355 0.8973 0.1266; 0.5731 0.6555 0.5825; 0.6836 0.6610 0.3220; 0.5725 0.6575 0.0716; 0.6160 0.3939 0.8788; 0.6407 0.3918 0.6310; 0.6169 0.3945 0.3801; 0.6335 0.3937 0.1286; 0.6778 0.1503 0.8263; 0.5664 0.1628 0.5708; 0.6843 0.1606 0.3222; 0.5666 0.1585 0.0714; 0.3587 0.8549 0.8721; 0.3763 0.8582 0.6214; 0.3652 0.8532 0.3733; 0.3890 0.8554 0.1220; 0.4428 0.5920 0.8239; 0.3225 0.5961 0.5765; 0.4357 0.5909 0.3250; 0.3188 0.5917 0.0719; 0.3669 0.3553 0.8764; 0.3878 0.3575 0.6268; 0.3673 0.3578 0.3771; 0.3836 0.3544 0.1253; 0.4352 0.0861 0.8162; 0.3148 0.0898 0.5693; 0.4347 0.0891 0.3196; 0.3185 0.0879 0.0679; 0.1096 0.8961 0.8836; 0.1285 0.8924 0.6292; 0.1163 0.8955 0.3797; 0.1432 0.8833 0.1348; 0.1775 0.6569 0.8240; 0.0676 0.6572 0.5742; 0.1823 0.6578 0.3254; 0.0651 0.6568 0.0706; 0.1153 0.3954 0.8737; 0.1360 0.3943 0.6243; 0.1156 0.3921 0.3732; 0.1344 0.3911 0.1233; 0.1857 0.1648 0.8195; 0.0669 0.1572 0.5713; 0.1857 0.1592 0.3164; 0.0675 0.1534 0.0656"}}, "notes_on_the_results": {"doubts": ["In HSE06 the tetragonal cell has distorted with the cell's own period, and only 65% of the Hf and Zr that could have eight bonds keep them. That can halve its permittivity. The other methods are in a less distorted form.", "In r²SCAN+rVV10 the tetragonal cell would deform if it were wholly free, so its permittivity is only that of a held cell. The other methods weren't tested for that.", "The tetragonal phase's ions don't respond linearly to fields of ±1 MV/cm in r²SCAN+rVV10, so its linear values may hold only for much smaller ones.", "The methods disagree widely on the tetragonal phase's mean static permittivity: from 36.2 to 63.0."]}, "run_times": ["one phase's search with PET-MAD, and its r²SCAN+rVV10 relaxations in our DFT code, 6 runs (95 atoms): 1,673 to 3,840 s each on 8 vCPUs (AMD EPYC).", "r²SCAN+rVV10 relaxations and responses to fields and strains, for 3 phases, in our DFT code (95 atoms): 585 s on one H200.", "the phases relaxed again in r²SCAN, in our DFT code, with steps from PET-MAD (95 atoms): 977 s on 8 vCPUs (AMD EPYC).", "r²SCAN relaxations and responses to fields and strains, for 3 phases, in our DFT code (95 atoms): 321 s on one H200.", "the phases relaxed again in PBEsol, in our DFT code, with steps from PET-MAD (95 atoms): 493 s on 8 vCPUs (AMD EPYC).", "PBEsol relaxations and responses to fields and strains, for 3 phases, in our DFT code (95 atoms): 189 s on one H200.", "the phases relaxed again in LDA, in our DFT code, with steps from PET-MAD (95 atoms): 519 s on 8 vCPUs (AMD EPYC).", "LDA relaxations and responses to fields and strains, for 3 phases, in our DFT code (95 atoms): 171 s on one H200.", "HSE06 relaxations and responses to fields and strains, for 3 phases, in our DFT code (95 atoms): 987 s on one H200."]}